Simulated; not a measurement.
{"formula": "Nd3UO6Cl3", "space_group": "P6_3/m", "property": "surface energy and band edges", "of": {"face": "(1 0 -1 0)", "termination": "Cl, with Nd at 0.26 Å beneath it as cut"}, "method": {"name": "r²SCAN on a slab, with HSE06 for the band edges that are marked so", "program": "our DFT code", "known_error": "In our tests on ten faces, ionisation energies were on average 0.4 eV off in HSE06 and 0.8 in r²SCAN, and up to 1.1 and 1.7 too low (MgO), and seven faces' affinities 0.3 and 0.4 eV off on average, and up to 0.9 and 1.2; the surface energy is untested."}, "notes": ["The cut breaks 7.7 Nd–Cl (2.99 to 3.05 Å) and 7.7 Nd–O (2.51 Å) bonds per nm², for the two new faces together.", "The band edges leave out the 4f levels of Nd, which may really lie in the gap and set the ionisation energy or the affinity.", "The slab is bare and stoichiometric. A learned potential (PET-OMat) chose its cut and starting positions, from which r²SCAN relaxed it, with its middle held. A reconstruction may have been missed.", "The remaining notes are on the crystal's structure and ground state.", "Nd is calculated as trivalent, with its 4f electrons held in the core, so their moment and levels are left out. Its PAW file is pslibrary's, regenerated with an added f projector that was set by agreement with VASP.", "Where empty 5f levels set the gap, that in r²SCAN can be far narrower than a hybrid functional's, and we haven't tested it against measurement.", "With spin–orbit coupling a gap in r²SCAN is usually too narrow, so it needn't be nearer the real one than the gap without.", "The ground state's values with spin–orbit coupling are our DFT code's without it, plus the changes that VASP finds in r²SCAN, since our DFT code can't add it with our PAW files that hold 4f electrons in the core."], "caution": "The crystal's structure or ground state is in some doubt; see the notes after the results.", "structure": {"cell": {"a": 9.412, "c": 5.552}, "sites": [["Nd", "6h", 0.4047, 0.0905, 0.25], ["U", "2c", "1/3", "2/3", 0.25], ["O", "12i", 0.151, 0.5164, 0.006], ["Cl", "6h", 0.0587, 0.8104, 0.25]], "relaxed_in": "r²SCAN", "starting_structure": "a calculated one from the Materials Project", "slab": {"atoms": 78, "thickness_A": 24.5, "surface_cell": {"a": 5.55, "b": 9.41, "gamma": 90.0}}}, "values": {"surface_energy_J_per_m2": 0.49, "ionisation_energy_eV": 6.09, "electron_affinity_eV": 4.39, "ionisation_energy_hse06_eV": 6.82, "electron_affinity_hse06_eV": 3.82, "gap_at_face_eV": 1.7, "tensile_surface_stress_averaged_over_directions_N_per_m": 0.7, "outer_atoms_move_out_from_slab_middle_A": {"Cl": 0.19}}, "ground_state": {"method": "r²SCAN", "program": "our DFT code", "energy_above_hull_meV_per_atom": 0, "magnetic_order_without_4f_moments": "none"}, "notes_on_the_results": {"notes": ["The band edges in HSE06 rest on its gap for the crystal, of 3.00 eV. Spin–orbit coupling, which is left out, may narrow this gap, as it does those of UO₃'s forms by 0.4 to 1.0 eV (Wei et al., 2025). Without it, HSE06's gaps for four of those are 0.3 to 1.3 eV wider than the measured ones.", "The values leave out spin–orbit coupling, which takes the crystal's gap from 1.70 to 1.43 eV, and can move both band edges.", "The remaining notes are on the crystal's structure and ground state.", "The ground state's band edges weren't searched for again with spin–orbit coupling, so its gap with that may be too wide."]}, "run_times": {"this_property": ["The learned potential PET-OMat, first guess at the structure, which DFT may not use (26 atoms): 8 s on 4 vCPUs (AMD EPYC).", "The learned potential PET-OMat, screening and relaxations of candidate slabs, 4 runs: from 2.4 min (at most 128 atoms, 1 face) to 8.4 min (at most 128 atoms, 11 faces) on 16 vCPUs (AMD EPYC), summing to 19 min.", "Our DFT code, r²SCAN relaxation in a fixed cell, 6 runs (cell with vacuum): from 29 s (52 atoms, 6 k-points, 8 steps) to 2.7 min (104 atoms, 3 k-points, 7 steps) on 16 vCPUs, summing to 7.8 min.", "Our DFT code, r²SCAN single point, 8 runs (cell with vacuum): from 20 s (52 atoms, 6 k-points) to 2.8 min (156 atoms, 4 k-points) on 16 vCPUs (Intel Xeon), summing to 11 min.", "Our DFT code, r²SCAN single point, 3 runs (26 atoms): from 41 s (36 k-points) to 60 s (32 k-points) on 4 vCPUs (Intel Xeon), summing to 2.5 min.", "Our DFT code, r²SCAN single point with band energies, 3 runs (cell with vacuum): from 85 s (78 atoms, 12 k-points, bands at 18 k-points) to 7.2 min (130 atoms, 8 k-points, bands at 18 k-points) on 16 vCPUs (Intel Xeon), summing to 15 min.", "Our DFT code, r²SCAN single point with band energies (26 atoms, 36 k-points, bands at 1 k-point): 35 s on 4 vCPUs (Intel Xeon).", "Our DFT code, HSE06 single point, 3 runs: from 3.4 min (26 atoms, 36 k-points) to 67 min (78 atoms, 3 k-points, cell with vacuum) on 16 vCPUs (Intel Xeon), summing to 86 min.", "Together these used 37 vCPU-hours.", "These runs were for 3 cuts of its faces together."]}}